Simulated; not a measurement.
{"formula": "BaB2Se6", "space_group": "Cmce", "property": "point defect", "of": {"defect": "Se vacancy", "site": ["Se", "16g", 0.208, 0.1853, 0.5921]}, "method": {"name": "r²SCAN supercell at one k-point, searched from several starting structures in PBEsol, corrected for its size, and set against HSE06's band edges", "program": "VASP 6.6.1, with our DFT code for the band edges and the permittivity, and pydefect 0.10.1 for the correction", "known_error": "Seven anion vacancies' levels were 0.6 eV from measured ones on average; formation energies were 0.5 eV off for Schottky and Frenkel pairs, nearly all in halides, and a like calculation of neutral oxygen vacancies was 0.8 eV off."}, "notes": ["The remaining notes are on the crystal's structure and ground state.", "The gap in r²SCAN is typically 20 to 30% too narrow, by our tests."], "caution": "Some of these results are doubtful; see the notes after them.", "values": {"host_band_gap_eV": 2.71, "stable_charges": [1, 0], "further_charges_may_be_stable": true, "transition_levels": [{"charges": "+1/0", "above_valence_band_eV": 0.29, "below_conduction_band_eV": 2.42}], "formation_energy_with_fermi_level_at_valence_band_top_eV": {"+2": 0.8, "+1": 0.77, "0": 1.07}, "formation_energy_with_fermi_level_in_mid_gap_eV": 1.07, "growth_for_these_energies": {"favours_the_defect": "most", "chemical_potentials_from_elements_at_0_K_eV": {"Se": -0.11}, "in_equilibrium_with": ["solid Ba₂B₄Se₁₃ from the Materials Project", "solid BaB₂Se₄ (structure by analogy)"]}, "unpaired_electrons": {"+1": 1, "0": 0}}, "structure": {"cell": {"a": 11.398, "b": 7.715, "c": 10.515}, "sites": [["Ba", "4a", 0, 0, 0], ["B", "8d", 0.3867, 0, 0], ["Se", "8f", 0, 0.0993, 0.3634], ["Se", "16g", 0.208, 0.1853, 0.5921]], "relaxed_in": "r²SCAN", "starting_structure": "a measured one from the Crystallography Open Database"}, "ground_state": {"method": "r²SCAN", "program": "our DFT code", "energy_above_hull_meV_per_atom": 4, "magnetic_order": "none"}, "notes_on_the_results": {"notes": ["Charges from +2 to −2 were calculated, in a supercell of 54 atoms whose images lie 10.5 Å apart. There, at one mean-value k-point, away from Γ, VASP relaxed 16 defect structures with PBEsol, and then, with r²SCAN, the best at each charge that the defect held. A relaxation stops, often at its first step in the second functional, once it is predicted to gain under 4 meV more in the first or 8 meV in the second, and that gain is counted. One that runs out of steps may have up to 50 meV left. The size correction (after Kumagai and Oba) uses a static permittivity taken as 10.9 to 18.0 by axis. In our DFT code's perturbation theory with r²SCAN a polar vibration is too near zero in frequency to fix the permittivity, and that vibration is taken as real and very soft. Of two sites it is on the one that is lowest at a charge of 0, by 0.04 eV in PBEsol. Its other charges were started only there, and on another site its levels may differ.", "Aligned by the mean electrostatic potential, HSE06's valence-band top lies 0.33 eV below r²SCAN's, and its conduction-band bottom 0.34 eV above r²SCAN's, whose gap is 2.03 eV with the supercell's settings. Unless it is said below, a deep level stays put while those edges move, so its depth changes by that edge's shift.", "At a charge of 0, its nearest B (at first 2.04 Å away) moves about 0.65 Å outwards, and its nearest Se (at first 2.38 Å away) moves about 0.5 Å inwards. At a charge of +1, with one unpaired electron and 60% of the atoms' spin on one Se, its nearest B (at first 2.04 Å away) moves about 0.6 Å outwards, and its nearest Se (at first 2.38 Å away) moves about 0.2 Å inwards. At a charge of −2, its nearest B (at first 2.04 Å away) moves about 0.65 Å outwards, and its nearest Se (at first 2.38 Å away) moves about 0.4 Å inwards.", "At a charge of +2 it or the atoms near it can rearrange, but the best such structure that was found misses being stable by 0.02 eV where it comes nearest: its nearest B (at first 2.04 Å away) moves about 0.55 Å outwards, and its nearest Se (at first 2.38 Å away) moves about 0.55 Å outwards, and two Se have formed a bond of 2.56 Å.", "These energies put the crystal 4 meV per atom above its competing phases of other formulas, which is within the functional's error, so it is taken as level with them, which narrows the chemical potentials' range or fixes them.", "The following capture's numbers are only for information, and aren't settled, since the energy of one of its two charges isn't. At a charge of −2 the defect can capture a hole from the valence-band top, which frees 1.83 eV. The atoms then move, by 6.7 amu^½ Å in mass-weighted distance, and give 0.61 eV to phonons, so the emission peaks at 1.22 eV. Of that relaxation, 0.13 eV is the correction for the cell's size, mostly for the ions' polarisation beyond it. The motion and its forces are only those within the cell. By the forces that set off that motion, the phonons' mean energy is 31 meV, and so the Huang–Rhys factor is 20. That makes the band 0.32 eV wide at half its height in the cold, and 0.44 eV at 300 K. The two states' parabolas cross 0.62 eV up, which is the classical barrier to capture without light. Any error in HSE06's gap passes into these energies. This capture is at the level (−1/−2), 1.83 eV above the valence-band top and 0.88 eV below the conduction-band bottom. That isn't among the levels above, since the state at a charge of −1 misses being stable by 0.02 eV where it comes nearest. In that state, with one unpaired electron and 77% of the atoms' spin on two Se, its nearest B (at first 2.04 Å away) moves about 0.65 Å outwards, and its nearest Se (at first 2.38 Å away) moves about 0.45 Å inwards.", "At a charge of −2, but for the move of the conduction-band bottom to HSE06's, electrons are bound hardly more deeply than in the perfect crystal, if at all, and may lie on the host. So that charge isn't counted. Whether a charge more negative than 0 is stable isn't known, since that turns on an energy that this method can't give.", "These numbers aren't settled, and are only for information. With the Fermi level at the valence-band top, the formation energy came out at 2.93 eV at a charge of −1 and 4.75 eV at −2. Counted from the valence-band top, the runs put the level (0/−2) at 1.84 eV.", "The level (+1/0) lies inside r²SCAN's own valence band, and would leave the gap if it moved with that edge to HSE06's. HSE06 often makes so wide a gap too narrow, by a few tenths of an eV or, in the widest, by over 2 eV, so levels may lie further from one edge or both than is given, and one just inside the true gap may be missed. The edges' error also passes into the formation energies of charged states, and of those with a shallow or localised carrier."]}, "run_times": {"this_property": ["Our DFT code, r²SCAN single point, 2 runs (18 atoms): 11 s (24 k-points) and 25 s (96 k-points) on 4 vCPUs (AMD EPYC).", "Our DFT code, HSE06 single point with band energies (18 atoms, 24 k-points, bands at 3 k-points): 4.5 min on 16 vCPUs (AMD EPYC).", "Our DFT code, r²SCAN single point with band energies (18 atoms, 63 k-points, bands at 4 k-points): 19 s on 4 vCPUs (AMD EPYC).", "Our DFT code, r²SCAN DFPT Γ-point phonons, permittivity and Born charges with their ground state (18 atoms, 32 k-points, further k-points of its own for the field's response): 1.8 min on 16 vCPUs (AMD EPYC).", "Our DFT code, r²SCAN DFPT Γ-point phonons with their ground state (18 atoms, 144 k-points): 2.5 min on 16 vCPUs (AMD EPYC).", "pydefect, finite-size charge corrections, 18 runs: 2 s each on 4 vCPUs (Intel Xeon), summing to 36 s.", "Its runs, timed or not, include those on the perfect crystal, and any on an element, but not those behind its hull of competing phases."]}}